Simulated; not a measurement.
{"formula": "SrRuGa2", "space_group": "R-3m", "property": "Bader charges", "method": {"name": "r²SCAN, with Bader's analysis of the density", "program": "our DFT code", "known_error": "In our tests on over 100 crystals, our DFT code's and VASP's mean charges of an element differed by 0.01 e in the median, and by about 0.3 e at most, in perchlorates, where our DFT code's match a calculation with all the electrons."}, "notes": ["A Bader charge is not an oxidation state: in a salt it's usually smaller, and in an alloy it also counts how the atoms share the space.", "Our own script averages the atoms' charges, and gives any maximum of the density on a bond between two like atoms of a non-metal or metalloid to those atoms.", "Electrons between the atoms, as in an electride, count as an atom's unless the density has a maximum there."], "structure": {"cell": {"a": 4.252, "c": 16.804}, "sites": [["Sr", "3a", 0, 0, 0], ["Ru", "3b", 0, 0, 0.5], ["Ga", "6c", 0, 0, 0.2021]], "relaxed_in": "r²SCAN", "starting_structure": "a calculated one from the Alexandria database"}, "values": {"mean_charges_e": {"Sr": 1.39, "Ru": -1.12, "Ga": -0.13}, "mean_basin_volumes_Å3": {"Sr": 20.4, "Ru": 26.7, "Ga": 20.3}}, "ground_state": {"method": "r²SCAN", "program": "our DFT code", "energy_above_hull_meV_per_atom": 58, "magnetic_order": "none"}, "run_times": {"this_property": ["Our DFT code, r²SCAN single point with Bader charges (4 atoms, 2,560 k-points): 19 s on 4 vCPUs (AMD EPYC)."]}}